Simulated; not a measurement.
{"fragment": "Ta(CH3O)5(NH)", "formula": "TaC5H16NO5", "face": "ε-TaN(10-11)", "about": "Part of a network of reactions for the thermal atomic layer deposition of TaN on itself. The slab was cut from the crystal at rev-vdW-DF2's lattice (a = 5.210, c = 2.913 Å), and is 9.2 Å thick, with its lowest 58% of atoms held and N outermost. In rev-vdW-DF2 it had the lowest surface energy of 12 endings with the film's own formula, of 4 low-index faces that aren't polar, each in its smallest cell. In rev-vdW-DF2's tests of this slab with Cl, CO and an adatom, a finer k-mesh than the energies' moved an energy of adsorption by up to 0.02 eV (0.7%), a wider cell (where the site was the same) by 0.006 eV (0.3%), and more held layers by 0.03 eV (1.1%), where the percentages are of those energies' mean size. Vibrations are taken on a rigid slab, so by the reduced mass the stretch of a bond to one of its N, other than H's, can be a quarter or more too low. The film is taken to be this form of the crystal, though it may grow in another, or be amorphous.", "method": "Plane-wave PAW DFT. rev-vdW-DF2 made the structures and vibrations, from starts that learned potentials proposed, and r²SCAN+rVV10, optB88-vdW and RPBE are single points on those structures. optB88-vdW is close kin to rev-vdW-DF2, so their agreement shows little, and RPBE has no dispersion, so it binds large fragments too weakly. A star marks what is adsorbed. Each fragment is alone in its cell on a clean face, where a film that grows is crowded and rough. Energies are electronic, with no zero-point energy unless they say so. The slab is Ta84N84, with its lowest 98 atoms held, in a cell of 1.96 nm² by 27.5 Å, with a dipole correction. Its k-mesh is 2×2 shifted for structures and 2×2 shifted for energies, which are extrapolated from a Gaussian smearing of 0.2 eV. Each energy had a search for lower electronic states. rev-vdW-DF2's also tested for a magnet, and the other methods have spin only where it found one. Free molecules and solids were relaxed in rev-vdW-DF2 too, in cells and meshes of their own, and each method has one cutoff for them and the slab. Atoms count as bonded within 1.22 times the sum of their covalent radii plus 0.1 Å, and hollows of different stacking aren't told apart. Wavenumbers are with the slab held still, so by the reduced mass the stretch of a bond to one of its atoms is too low, by up to about half where that atom is much the lighter.", "search": "The learned potential PET-MAD relaxed 112 starts, which were made by docking it at random sites. It then tried 96 changes to the lowest. Another learned potential relaxed 144 more starts. DFT relaxed 4 of the proposed structures.", "known_errors": ["Against 9 binding energies of H, O and small molecules on Ru, Rh and Ir, derived from measurements, the mean absolute error was 0.33 eV (29% of the mean size) in rev-vdW-DF2, 0.49 (43%) in r²SCAN+rVV10, 0.33 (29%) in optB88-vdW and 0.29 (25%) in RPBE. In rev-vdW-DF2, all of them were too strong. RPBE's error is mostly that of NH₃ and two alkanes, which it binds too weakly or not at all. In rev-vdW-DF2, 7 differences between them of over 0.2 eV (0.61 on average) were 25% off, and 100% had the right sign. So rev-vdW-DF2 missed our pass mark (0.2 eV and 25%, with differences under 50% off and 85% right in sign). Trends between faces are barely tested. No measured case had a halogen, a precursor or a large ligand, or was on Mo or a compound.", "In all 26 whole reactions that were checked against tabulated enthalpies (of metal halides, carbonyls and RuO₄), all four methods put the way from the gaseous precursor to the film too far uphill, by a mean 1.6 to 1.9 eV a molecule (47% to 57% of the mean size). Their spread doesn't show this error, and how it's shared among the steps is unknown.", "A random 75 early fragments were searched again, about three times as hard and from another seed. In rev-vdW-DF2 that found a state over 0.1 eV lower (3% of a mean formation energy) in 6 of them, by at most 0.8 eV. The larger ones among them had had about 50 to 65 starts on PET-MAD, where later ones have 112."], "first_starts_that_became_something_else_on_PET-MAD": {"Ta(CH3O)4(NH)* + CH3O*": 38, "Ta(CH3O)3(NH)* + 2 CH3O*": 28, "Ta(CH3O)2(NH)* + 3 CH3O*": 5, "Ta(CH3O)5* + NH*": 3, "others": 1}, "formation_energy_eV": {"reaction": "Ta(solid) + 5 CH4(g) + 5 H2O(g) + NH3(g) → Ta(CH3O)5(NH)* + 8.5 H2(g)", "rev-vdW-DF2": -3.27, "r²SCAN+rVV10": -3.53, "optB88-vdW": -4.08, "RPBE": 1.12, "range": "5.20 eV, 173% of their mean size (0.81 eV without RPBE)", "signs": "differ, but only by RPBE's"}, "in_rev-vdW-DF2": {"bonded": "Ta to 4 Ta; O to 1 Ta (×3); N to 2 Ta", "bonds_to_the_slab_Å": {"Ta1–Ta(s)": [3.21, 3.42, 3.44, 3.46], "O6–Ta(s)": [2.15], "O11–Ta(s)": [2.11], "O21–Ta(s)": [2.12], "N27–Ta(s)": [2.08, 2.17]}, "own_bonds_Å": {"Ta1–O6": 2.22, "C2–O6": 1.44, "Ta1–O11": 2.16, "C7–O11": 1.44, "Ta1–O16": 1.93, "C12–O16": 1.4, "Ta1–O21": 2.05, "C17–O21": 1.42, "Ta1–O26": 1.94, "C22–O26": 1.41, "Ta1–N27": 2.05}, "bader_charge_e": -1.45, "bader_charges_e": {"Ta1": 2.59, "C2": 0.45, "O6": -1.16, "C7": 0.46, "O11": -1.17, "C12": 0.54, "O16": -1.12, "C17": 0.47, "O21": -1.16, "C22": 0.52, "O26": -1.09, "N27": -1.39}, "work_function_eV": {"clean": 4.27, "with_it": 3.74}, "d_band_centre_of_the_bonded_atoms_when_clean_eV": 0.9, "largest_move_of_a_slab_atom_Å": 0.19, "wavenumbers_cm-1": "56 61 68 81 97 99 104 110 114 120 126 149 152 158 169 175 181 220 233 246 257 266 276 316 317 324 334 367 423 444 461 505 513 528 533 648 744 980 993 1008 1009 1062 1096 1115 1122 1127 1133 1134 1137 1141 1145 1147 1152 1393 1404 1406 1412 1413 1416 1418 1424 1427 1432 1434 1436 1441 1443 1450 2867 2883 2896 2923 2924 2937 2953 2964 2964 2977 2993 2995 3009 3017 3030 3310", "poses_and_their_eV_above_it_on_the_structures_mesh": [["Ta to 4 Ta; O to 1 Ta (×3); N to 2 Ta", 0.0], ["Ta to 4 Ta; O to 1 Ta (×3); N to 2 Ta", 0.07]], "structure_Å": "Ta1 0.00 0.00 1.84; C2 -3.16 0.73 2.18; H3 -3.61 -0.18 1.74; H4 -3.86 1.58 2.06; H5 -2.96 0.56 3.24; O6 -1.93 1.05 1.51; C7 2.41 -1.86 2.62; H8 1.95 -1.73 3.61; H9 3.26 -1.16 2.52; H10 2.78 -2.89 2.50; O11 1.43 -1.60 1.60; C12 2.50 1.74 2.78; H13 3.43 1.16 2.90; H14 2.56 2.27 1.81; H15 2.44 2.49 3.59; O16 1.38 0.90 2.84; C17 -1.34 -2.81 2.16; H18 -2.34 -3.23 1.94; H19 -0.58 -3.56 1.90; H20 -1.29 -2.54 3.22; O21 -1.14 -1.64 1.37; C22 -0.69 0.43 4.78; H23 -1.26 1.37 4.66; H24 0.36 0.69 5.03; H25 -1.13 -0.14 5.61; O26 -0.73 -0.36 3.61; N27 0.20 1.61 0.58; H28 0.56 2.42 1.09; Ta(s) 1.11 1.06 -1.21; Ta(s) -1.39 -1.36 -0.71; Ta(s) -1.69 2.02 -0.39; Ta(s) 1.95 -1.67 -0.45"}, "run_times": ["a search for a fragment's poses with the learned potential PET-MAD (196 atoms): 5,079 s on 16 vCPUs (Intel Xeon).", "relaxations with a learned potential, and not DFT (196 atoms): 60 s on one shared H100.", "rev-vdW-DF2 relaxation of a slab, 5 runs (168 to 196 atoms): 202 to 3,628 s each on 16 vCPUs (AMD EPYC, Intel Xeon).", "a run of the DFT code that needed more memory, 2 runs (168 to 196 atoms): 312 to 467 s each on 16 vCPUs (AMD EPYC).", "rev-vdW-DF2 single point on a slab, with a search for lower electronic states, 2 runs (168 to 196 atoms): 612 to 890 s each on 32 vCPUs (AMD EPYC).", "r²SCAN+rVV10 single point on a slab, with a search for lower electronic states, 2 runs (168 to 196 atoms): 1,000 to 1,954 s each on 16 vCPUs (Intel Xeon).", "optB88-vdW single point on a slab, with a search for lower electronic states, 2 runs (168 to 196 atoms): 468 to 496 s each on 16 vCPUs (Intel Xeon).", "RPBE single point on a slab, with a search for lower electronic states, 2 runs (168 to 196 atoms): 238 to 431 s each on 16 vCPUs (AMD EPYC, Intel Xeon).", "rev-vdW-DF2 single point on a slab, with a search for lower electronic states (168 atoms): 192 s on 16 vCPUs (AMD EPYC).", "rev-vdW-DF2 force constants of an adsorbate by finite differences in the DFT code, 5 runs (196 atoms): 3,222 to 7,716 s each on 16 vCPUs (AMD EPYC, Intel Xeon)."]}